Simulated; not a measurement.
{"film": "RuAl", "face": "RuAl(100)", "precursor": "Ru(dmbd)(CO)3", "co_reactants": ["AlH(CH3)2"], "abbreviations": {"dmbd": "2,3-dimethylbutadiene, C6H10"}, "about": "A calculated cycle of thermal atomic layer deposition (ALD), in growth on one face of the film itself, so it says nothing of nucleation on another material. Its values are calculated, and use a measurement only where they say so. The precursor and the process may never have been tried, and volatility wasn't calculated. * marks an adsorbed species, (g) a gas and (s) a solid. Formulas show which atoms are joined, and no multiple bonds.", "caveat": "In rev-vdW-DF2's tests of this slab with Cl, CO and an adatom, a finer k-mesh than the energies' moved an energy of adsorption by up to 0.02 eV (0.9%), a wider cell (where the site was the same) by 0.02 eV (0.9%), and more held layers by 0.02 eV (1.2%), where the percentages are of those energies' mean size.", "series": ["Thermal ALD on RuAl(100) with AlH(CH3)2, in which the metal's precursor changes", "Thermal ALD on RuAl(100) from Ru(dmbd)(CO)3, in which the co-reactant changes", "Thermal ALD from Ru(dmbd)(CO)3 and AlH(CH3)2, in which the film or its face changes"], "conditions": "Ru(dmbd)(CO)3 at 10 Pa for 2 s, then AlH(CH3)2 at 100 Pa for 10 s, each followed by 5 s in vacuum. Single AlH(CH3)2 units are in equilibrium with larger molecules, which are taken to land as such units with no barrier.", "method": {"slab": "The slab was cut from the crystal at rev-vdW-DF2's lattice (a = 2.993 Å), and is 8.8 Å thick, with its lowest 57% of atoms held and Al outermost. In rev-vdW-DF2 it had the lowest surface energy of 8 endings of 5 low-index faces that aren't polar, each in its smallest cell, at chemical potentials midway between those of the film's equilibria with its two neighbouring solids.", "dft": "Plane-wave PAW DFT in our DFT code. Each adsorbed fragment and each step was calculated alone on a slab about 11 to 14 Å wide. Learned potentials proposed poses and paths, and rev-vdW-DF2 gave the structures and the adsorbates' harmonic vibrations. r²SCAN+rVV10, optB88-vdW and RPBE are single points on those. optB88-vdW is close kin to rev-vdW-DF2, so their agreement shows little. RPBE has no dispersion, and can leave a molecule unbound on those structures, which acts as a false barrier to its landing, so its kinetics means little for bulky precursors.", "network": "The steps were listed by rule: the loss of each ligand, the scissions of small fragments, chosen transfers of H and of ligands, and the ways to volatile products. A step outside that list may be faster. A metal complex or silane that any of our cycles doses is taken only in the pose in which it lands, even where a step makes it on the face. Some have a form that is lower by 0.2 to about 2 eV, so such a step can be far too slow. A larger ligand breaks down only by the one or two routes that a rough search with the learned potential PET-MAD found easiest, and takes H in one order. That choice matters: for one Ru precursor, adding other cycles' carbon fragments cut the growth 7 to 600 times, and the precursor's own deposition thousands of times. The co-reactant by itself runs on all this cycle's steps, which depend on the precursor's ligands, so its own deposit, and whether growth counts as self-limited, can differ greatly between cycles on one face.", "rates": "Harmonic transition-state theory, on the adsorbates' own modes less a saddle's lowest, with those under 50 cm⁻¹ raised to that, and ideal gases with their full entropy. There's no tunnelling, and equivalent paths count once. Diffusion and a molecule's landing in its adsorbed state are assumed to have no barrier. An atom joins or leaves a solid, with no barrier, as a bare adatom. On a flat face a lone one usually lies well above the solid, so the last ligand may leave more easily at a real step or island. A metal atom can also do so with one of the face's O, as at a kink, and in a further run with one halogen. Either can give etching, which may or may not be real. Where DFT's layers of a compound film's own elements, or of Al or Zn, gather into islands, atoms also pass straight between those and the solids, which can speed etching as well as growth, though a step's values are a lone adatom's. Other atoms first have to leave theirs.", "simulation": "Our own mean-field rate equations, with 15 sites a nm² and nothing fitted to measurements, ran from the clean face for up to 100 cycles. Residues can go on building up for thousands, so even a growth that isn't marked as still changing may later fall, or stop. By-products never return, one with a metal, Si or B but no C or H leaves no faster than its vapour pressure in that functional allows (where it isn't also a reactant, and the calculated solids and 100 Pa of O2 can make it up; RPBE's is often many powers of ten above the others', and can give false etching), and the face keeps its structure. In a cycle, residues stay on top and block the face, and a solid that their chemical potentials favour is only noted. The precursor was also run by itself, on the steps that all its cycles on this face share, and once more with its metal's carbides, nitrides, oxides and phosphides free to grow and one atomic layer of the film within reach. Any carbon of its own can also become graphite, with no barrier, in a third such run, and in no other. In those three its own O, and its N except on a nitride, are crowded as its other fragments are. No other solid has a surface of its own, so the model can miss the growth of an oxide that ends a real window. The cycles ended sooner only where they repeated exactly, or were very slow to integrate. Any others are marked as still changing if their deposit varied by over 5% plus 0.005 atoms a nm² in the last 30, unless they swing. A swing's mean can depend on the time steps. The metal and each calculated compound of the film's two elements can grow, with no barrier to nucleation or to mixing, though a bare metal atom reaches a compound only through its pure solid, and one atomic layer of the earlier film can react in each cycle, or in the whole of a reactant's run by itself. Many windows rest on that depth. Bare foreign adatoms that are under 1e-20 a site name no solid, unless the face also holds islands of them, or bare carbon chains.", "crowding": "A fragment's binding weakens as in DFT's layers of it, or of one with the same two or more atoms other than H, and steeply beyond the densest, which a small cell can make too sharp for a large ligand. Any other, and NH3, is raised by the layer's spreading pressure times its van der Waals footprint, and if it's volatile by at most its binding. Any attraction in DFT's layers is left out, unless single atoms gather into islands. A gas with a calculated vapour pressure counts as volatile above 1e-4 Pa, a sharp switch that can itself start or stop the growth. Only this cycle's own layers lend their curves, so another cycle on this face may crowd the same fragment differently. A molecule that may lie on top of the layer takes almost no room, so one that evaporates slowly can pile up past a layer. A metal complex's saddle is raised as its reactants are, and any other by the mean of its two sides. There are no hydrogen bonds between unlike species, so NH3 and H2O are hindered too much. In 5678 of our rev-vdW-DF2 calculations of a fragment or a saddle in a layer of another, made after this rule was chosen, the mean rise was 0.52 eV, and 0.80 eV by this rule, whose mean error was 0.50 eV (77% of the rises' mean size). 40% of those layers were of O, CO, Cl or F, and 75% on pure metals. A full layer can jam, since a step's products need their whole size in it, which can give a false lack of growth. Growth can be very sensitive to those sizes: making one residue 7% smaller cut one cycle's a hundredfold, and giving fragments that differ only in H their own sizes, in place of one, moved some onsets by over 200 K, in several functionals alike. The model also assumes that H crowds only H, that bare metal atoms crowd only each other, that a co-reactant's own O, N, halogen, Si, B, Al or Zn species crowd only each other (but for O beside a halide or oxide precursor), and that all the rest crowd each other. In DFT's layers those groups do crowd each other. The assumption stands in for a real layer's defects and for reactions on top of it, so the groups' amounts can add up to more than a real face holds. One further run has a single group. Where a layer was calculated in two cells, and its lone fragment binds more strongly in the wider one than in the narrower, that gain is left out, as is any smaller repulsion."}, "checks_against_measurements": ["This model missed our pass mark against published processes (70% of each outcome right, and temperatures within 50 K, better than guessing their median and 75% in order). So did an earlier version, whose cases guided its changes. It ran at its own doses, on flat faces, and is fitted to no case, but wasn't built blind to any. Growth counted, self-limited or not, at any temperature that the paper tried, unless one foreign solid stayed favoured. The figures are rev-vdW-DF2's. Its new cases are too few for a pass. Of 6 processes that grew the metal, it grew it in 3, but all of those are just old cases with one more dose. In 6 that grew an oxide or a nitride, it grew no metal, but nothing else either. For 7 precursors, its temperatures of decomposition were a mean 219 K from the published ones (42% of the absolute temperature; +162 K with its sign), or 120 K (23%; +40 K) if their carbon can become graphite, against 85 K for guessing their median. Many of the published ones are only upper bounds, and one is disputed. On the old cases, which are no test of the changes, it grew the metal in 19 of the 24 that did (RPBE in 4, and rev-vdW-DF2 in 2 if every adsorbate crowds every other), and wrongly in 3 of the 11 that didn't. It was off by 78 K (16%; +58 K) in 18 lowest reported temperatures of growth, against 47 K for guessing, and by 267 K (50%; +255 K) in 8 of decomposition, or 126 K (24%; +37 K) with graphite, against 86 K. Temperatures outside 50 to 650 °C count as those ends, and without graphite 9 of the 15 precursors didn't decompose below 650 °C. Most of the processes that grew the metal burn the ligands of Ru, Rh or Ir, and none confirms the model's growth from a chloride, or of a silicide or an aluminide.", "Against the tabulated enthalpies of 26 whole reactions of 12 precursors (halides, carbonyls and RuO₄), for each molecule of precursor, the mean absolute error was 1.57 eV (47% of the mean size) in rev-vdW-DF2, 1.59 (47%) in r²SCAN+rVV10, 1.94 (57%) in optB88-vdW and 1.76 (52%) in RPBE. Every one was too far uphill in every method, so the methods' spread doesn't show this error. VASP repeated three of them in all but RPBE, and was a further 0.05 to 0.36 eV uphill (2% to 13% of the error). In rev-vdW-DF2, 93 differences between them of over 0.3 eV (5.1 on average) were 15% off, and 95% had the right sign. So rev-vdW-DF2 missed our pass mark (0.5 eV and 15%). For 3 that burn two precursors' ligands, the mean absolute error was 5.53 eV (8.9% of the mean size) in rev-vdW-DF2, 4.46 (7.1%) in r²SCAN+rVV10, 5.67 (9.1%) in optB88-vdW and 4.88 (7.8%) in RPBE. So rev-vdW-DF2 missed our pass mark (the same).", "Against 15 barriers of small molecules on Ru, Rh, Ir and NiAl, derived from measurements (three are those of functionals that match molecular beams, one of them RPBE), the mean absolute error was 0.41 eV (46% of the mean size) in rev-vdW-DF2, 0.50 (55%) in r²SCAN+rVV10, 0.35 (39%) in optB88-vdW and 0.16 (18%) in RPBE. On average rev-vdW-DF2 put the 7 from the gas 0.56 eV (77%) too low, the 5 splittings on the surface 0.29 eV (31%) too low and the 3 recombinations 0.28 eV (22%) too high. In rev-vdW-DF2, 29 differences between them of over 0.2 eV (0.87 on average) were 58% off, and 86% had the right sign. So rev-vdW-DF2 missed our pass mark (0.2 eV and 25%, with differences under 50% off and 85% right in sign). RPBE met it. Trends between faces are barely tested. No measured case had a halogen, a precursor or a large ligand, or was on Mo or a silicide.", "Against 9 binding energies of H, O and small molecules on Ru, Rh and Ir, derived from measurements, the mean absolute error was 0.33 eV (29% of the mean size) in rev-vdW-DF2, 0.49 (43%) in r²SCAN+rVV10, 0.33 (29%) in optB88-vdW and 0.29 (25%) in RPBE. In rev-vdW-DF2, all of them were too strong. RPBE's error is mostly that of NH₃ and two alkanes, which it binds too weakly or not at all. In rev-vdW-DF2, 7 differences between them of over 0.2 eV (0.61 on average) were 25% off, and 100% had the right sign. So rev-vdW-DF2 missed our pass mark (0.2 eV and 25%, with differences under 50% off and 85% right in sign). Trends between faces are barely tested. No measured case had a halogen, a precursor or a large ligand, or was on Mo or a compound."], "this_network": {"fragments": 74, "steps": {"with a saddle": 103, "with no saddle on their lowest proposed path": 1, "with an estimated top": 1}, "layers": 14}, "how_steps_are_given": "Each functional's list is the reaction energy and the barrier (electronic, in eV), and log10 of the rate constant per second at 200, 300 and 400 °C. All are for the bare face, and count from reactants that lie apart, so crowding changes them. A rate is the constant times each reactant's coverage, and a landing's is for one site at its dose's pressure. The bonds and the prefactor are rev-vdW-DF2's, and the prefactor goes with the electronic barrier at 300 °C. The lists of fastest steps rank only scissions, chosen transfers and desorption, and not additions or most other reverse steps, which may be faster.", "cycle": {"simulation": "rev-vdW-DF2's at 400 °C", "outcome": "unlimited growth, off the film's composition, with solid C favoured; the co-reactant by itself, from the clean face, goes on depositing its own metal", "its last cycle's balance for each Ru atom, to two figures, without traces but with side reactions, which an endless supply of gas can make huge": "Ru(dmbd)(CO)3(g) + 1600 [AlH(CH3)2]2(g) + 0.29 [AlH(CH3)2]3(g) + 83000 AlH(CH3)2(g) → 0.1 Ru4Al13(s) + 0.57 RuAl6(s) + 10000 Al(s) + 48000 Al(CH3)3(g) + 28000 AlH2(CH3)(g) + 2 AlH3(g) + 0.99 dmbd(g) + 3 CO(g) + 15000 H2(g) + 600 CH3(g) + 250 CH4(g)", "route": "One closed route along that cycle's net flows, for one unit of RuAl6. Others run beside it, so its net reaction needn't be the balance.", "net": {"reaction": "Ru(dmbd)(CO)3(g) + 3 [AlH(CH3)2]2(g) → RuAl6(s) + dmbd(g) + 3 CO(g) + 6 CH3(g) + 6 CH4(g)", "electronic energy, and free energy at 200, 300 and 400 °C with each gas at 1 bar, in eV": {"rev-vdW-DF2": [9.29, 1.61, 0.1, -1.38], "r²SCAN+rVV10": [8.27, 0.59, -0.92, -2.4], "optB88-vdW": [9.95, 2.27, 0.76, -0.72], "RPBE": [7.67, -0.01, -1.52, -3.0]}, "agreement": "The functionals disagree on the sign at 300 °C, where they differ by up to 2.28 eV, or 276% of its mean size.", "by_other_methods": {"about": "Enthalpy at 298 K, partly from measurement. The gases and the solid's free atoms are in each method, in Gaussians, with rev-vdW-DF2's vibrations. The atoms condense by their elements' measured enthalpies of sublimation (CRC Handbook, 2000), and a compound forms from its elements in rev-vdW-DF2. It has no spin–orbit coupling, whose lowering of a heavy atom would put deposition further downhill. No rate or simulation uses it. Against the tabulated enthalpies of 12 reductions of gaseous halides and oxides by H₂, the mean absolute error was 0.46 eV (20% of the mean size) in ωB97M-V, 0.55 (23%) in ωB97M(2) and 0.35 (15%) in CCSD(T). So ωB97M-V missed our pass mark (0.5 eV and 15%). On the 26 reactions by which the slabs' methods were checked, the mean absolute error was 0.72 eV (21% of the mean size) in ωB97M-V, 0.85 (25%) in ωB97M(2) and 0.32 (9.4%) in CCSD(T). On the 3 that burn ligands, the mean absolute error was 1.68 eV (2.7% of the mean size) in ωB97M-V, 1.68 (2.7%) in ωB97M(2) and 0.32 (2.1%) in CCSD(T) (on the 1 that gave a value). No scored case had Rh or Ir.", "enthalpy_at_25_°C_eV": {"CCSD(T)": 8.17, "ωB97M-V": 8.41, "ωB97M(2)": 9.17}}}, "doses": [{"dose": "Ru(dmbd)(CO)3", "sum": "Ru(dmbd)(CO)3(g) → Ru(CO)2* + dmbd(g) + CO(g)", "steps": [{"step": "Ru(dmbd)(CO)3(g) → Ru(dmbd)(CO)3*", "rev-vdW-DF2": [-1.4, 0.0, 3.7, 3.7, 3.6], "r²SCAN+rVV10": [-1.39, 0.0, 3.7, 3.7, 3.6], "optB88-vdW": [-1.59, 0.0, 3.7, 3.7, 3.6], "RPBE": [0.14, 0.14, -3.8, -3.5, -3.2]}, {"step": "Ru(dmbd)(CO)3* → Ru(CO)3* + dmbd*", "note": "Its top is the highest of several saddles.", "rev-vdW-DF2": [-2.62, 6.9, 7.9, 8.5], "r²SCAN+rVV10": [-2.54, 0.56, 6.5, 7.5, 8.3], "optB88-vdW": [-2.57, 6.9, 7.8, 8.5], "RPBE": [-2.78, 0.41, 8.1, 8.9, 9.4], "bonds_at_the_saddle": "Ru–C 2.21 Å", "log10_prefactor": 12.5}, {"step": "dmbd* → dmbd(g)", "rev-vdW-DF2": [2.01, 2.01, -3.0, 0.6, 3.2], "r²SCAN+rVV10": [1.93, 1.93, -2.3, 1.3, 3.7], "optB88-vdW": [2.09, 2.09, -3.9, -0.1, 2.6], "RPBE": [0.9, 0.9, 8.8, 10.4, 11.5], "log10_prefactor": 18.3}, {"step": "Ru(CO)3* → Ru(CO)2* + CO*", "rev-vdW-DF2": [0.96, 1.55, -3.7, -0.9, 1.1], "r²SCAN+rVV10": [1.18, 1.76, -6.0, -2.8, -0.6], "optB88-vdW": [0.87, 1.52, -3.4, -0.7, 1.2], "RPBE": [0.83, 1.77, -6.1, -2.9, -0.6], "bonds_at_the_saddle": "Ru–C 3.48 Å", "log10_prefactor": 12.7}, {"step": "CO* → CO(g)", "rev-vdW-DF2": [0.86, 0.86, 6.8, 8.2, 9.2], "r²SCAN+rVV10": [0.86, 0.86, 6.7, 8.2, 9.1], "optB88-vdW": [0.88, 0.88, 6.6, 8.0, 9.0], "RPBE": [0.59, 0.59, 9.6, 10.5, 11.1], "log10_prefactor": 15.7}]}, {"dose": "AlH(CH3)2", "sum": "3 [AlH(CH3)2]2(g) + Ru(CO)2* → RuAl6(s) + 2 CO(g) + 6 CH3(g) + 6 CH4(g)", "steps": [{"step": "[AlH(CH3)2]2(g) → 2 AlH(CH3)2*", "times": "3", "rev-vdW-DF2": [-2.43, 0.0, 4.8, 4.4, 2.9], "r²SCAN+rVV10": [-2.72, 0.0, 4.9, 4.8, 4.2], "optB88-vdW": [-2.37, 0.0, 4.8, 4.5, 3.1], "RPBE": [-1.2, 0.0, 4.7, 3.1, 1.5]}, {"step": "AlH(CH3)2* → Al(CH3)2* + H*", "times": "6", "rev-vdW-DF2": [0.85, 1.08, 2.9, 4.8, 6.2], "r²SCAN+rVV10": [1.06, 1.28, 0.8, 3.1, 4.7], "optB88-vdW": [0.81, 1.05, 3.2, 5.1, 6.4], "RPBE": [0.76, 1.0, 3.8, 5.6, 6.8], "bonds_at_the_saddle": "Al–H 3.69 Å", "log10_prefactor": 14.3}, {"step": "Ru(CO)2* → Ru(CO)* + CO*", "rev-vdW-DF2": [1.45, 2.0, -8.7, -5.1, -2.5], "r²SCAN+rVV10": [1.65, 2.22, -11.1, -7.0, -4.2], "optB88-vdW": [1.36, 1.98, -8.6, -5.0, -2.4], "RPBE": [1.35, 2.21, -11.0, -7.0, -4.1], "bonds_at_the_saddle": "Ru–C 3.40 Å", "log10_prefactor": 12.5}, {"step": "Al(CH3)2* → Al(CH3)* + CH3*", "times": "6", "rev-vdW-DF2": [0.34, 0.6, 6.4, 7.4, 8.2], "r²SCAN+rVV10": [0.66, 0.93, 2.8, 4.5, 5.7], "optB88-vdW": [0.33, 0.55, 6.9, 7.9, 8.6], "RPBE": [0.27, 0.68, 5.5, 6.7, 7.6], "bonds_at_the_saddle": "Al–C 3.56 Å", "log10_prefactor": 12.7}, {"step": "Ru(CO)* → Ru* + CO*", "rev-vdW-DF2": [1.42, 1.91, -8.1, -4.6, -2.2], "r²SCAN+rVV10": [1.49, 1.99, -9.0, -5.4, -2.8], "optB88-vdW": [1.35, 1.91, -8.1, -4.6, -2.2], "RPBE": [1.37, 2.17, -10.9, -7.0, -4.2], "bonds_at_the_saddle": "Ru–C 3.42 Å", "log10_prefactor": 12.2}, {"step": "Al(CH3)* → Al* + CH3*", "times": "6", "rev-vdW-DF2": [-0.21, 0.18, 10.7, 11.0, 11.3], "r²SCAN+rVV10": [-0.04, 0.4, 8.4, 9.1, 9.6], "optB88-vdW": [-0.28, 0.11, 11.5, 11.7, 11.8], "RPBE": [-0.32, 0.21, 10.4, 10.8, 11.1], "bonds_at_the_saddle": "Al–C 2.97 Å", "log10_prefactor": 12.7}, {"step": "CO* → CO(g)", "times": "2", "values": "as above"}, {"step": "CH3* + H* → CH4*", "times": "6", "rev-vdW-DF2": [-0.03, 1.46, -2.7, -0.1, 1.9], "r²SCAN+rVV10": [-0.25, 1.28, -0.8, 1.5, 3.2], "optB88-vdW": [0.07, 1.63, -4.5, -1.5, 0.6], "RPBE": [-0.14, 1.6, -4.2, -1.3, 0.8], "bonds_at_the_saddle": "C–H 1.52 Å", "log10_prefactor": 12.8}, {"step": "CH3* → CH3(g)", "times": "6", "rev-vdW-DF2": [2.35, 2.35, -8.4, -4.3, -1.4], "r²SCAN+rVV10": [2.12, 2.12, -5.9, -2.2, 0.3], "optB88-vdW": [2.38, 2.38, -8.7, -4.5, -1.6], "RPBE": [2.03, 2.03, -5.0, -1.5, 1.0], "log10_prefactor": 16.4}, {"step": "CH4* → CH4(g)", "times": "6", "rev-vdW-DF2": [0.12, 0.12, 11.4, 11.5, 11.4], "r²SCAN+rVV10": [0.13, 0.13, 11.3, 11.4, 11.4], "optB88-vdW": [0.15, 0.15, 11.1, 11.2, 11.2], "RPBE": [-0.04, 0.0, 13.0, 12.8, 12.6], "log10_prefactor": 12.5}, {"step": "Ru* → Ru(s)", "reaction_energy_eV": {"rev-vdW-DF2": -1.54, "r²SCAN+rVV10": -1.83, "optB88-vdW": -1.37, "RPBE": -1.11}}, {"step": "4/13 Ru(s) + Al* → 1/13 Ru4Al13(s)", "times": "13/4", "reaction_energy_eV": {"rev-vdW-DF2": -1.43, "r²SCAN+rVV10": -1.78, "optB88-vdW": -1.38, "RPBE": -1.39}}, {"step": "1/11 Ru4Al13(s) + Al* → 4/11 RuAl6(s)", "times": "11/4", "reaction_energy_eV": {"rev-vdW-DF2": -0.8, "r²SCAN+rVV10": -1.06, "optB88-vdW": -0.71, "RPBE": -0.76}}]}]}, "competing_reactions": {"fastest_steps_of_each_reactant_and_ligand": {"Ru(dmbd)(CO)3*": [{"step": "Ru(dmbd)(CO)3* → Ru(CO)3* + dmbd*", "values": "as above"}, {"step": "Ru(dmbd)(CO)3* → Ru(dmbd)(CO)3(g)", "rev-vdW-DF2": [1.4, 1.4, 4.1, 6.7, 8.5], "r²SCAN+rVV10": [1.39, 1.39, 4.2, 6.8, 8.5], "optB88-vdW": [1.59, 1.59, 2.1, 5.0, 7.0], "RPBE": [-0.14, 0.0, 13.0, 13.1, 13.1], "log10_prefactor": 19.0}, {"step": "Ru(dmbd)(CO)3* → Ru(CH3C(CH2)C(CH2)CH2)(CO)3* + H*", "note": "Its top is the highest of several saddles.", "rev-vdW-DF2": [-0.94, 0.89, 3.9, 5.4, 6.4], "r²SCAN+rVV10": [-0.75, 0.91, 3.7, 5.2, 6.2], "optB88-vdW": [-0.93, 0.95, 3.4, 4.9, 6.0], "RPBE": [-0.72, 1.11, 1.7, 3.5, 4.8], "bonds_at_the_saddle": "C–H 1.54 Å", "log10_prefactor": 13.2}], "AlH(CH3)2*": [{"step": "AlH(CH3)2* → AlH(CH3)* + CH3*", "rev-vdW-DF2": [0.5, 0.67, 5.5, 6.7, 7.5], "r²SCAN+rVV10": [0.72, 0.81, 4.0, 5.4, 6.5], "optB88-vdW": [0.45, 0.65, 5.6, 6.8, 7.6], "RPBE": [0.34, 0.69, 5.3, 6.5, 7.4], "bonds_at_the_saddle": "Al–C 2.68 Å", "log10_prefactor": 12.5}, {"step": "AlH(CH3)2* → Al(CH3)2* + H*", "values": "as above"}, {"step": "AlH(CH3)2* → AlH(CH3)2(g)", "rev-vdW-DF2": [1.99, 1.99, -1.8, 1.7, 4.1], "r²SCAN+rVV10": [2.23, 2.23, -4.4, -0.4, 2.3], "optB88-vdW": [1.97, 1.97, -1.6, 1.9, 4.3], "RPBE": [1.28, 1.28, 5.8, 8.0, 9.5], "log10_prefactor": 19.2}], "dmbd*": [{"step": "dmbd* → CH3C(CH2)C(CH2)CH2* + H*", "rev-vdW-DF2": [0.31, 1.35, -0.1, 2.1, 3.7], "r²SCAN+rVV10": [1.42, -0.8, 1.5, 3.2], "optB88-vdW": [0.23, 1.42, -0.8, 1.5, 3.2], "RPBE": [0.35, 1.53, -2.0, 0.5, 2.3], "bonds_at_the_saddle": "C–H 1.63 Å", "log10_prefactor": 14.0}, {"step": "dmbd* → dmbd(g)", "values": "as above"}], "CO*": [{"step": "CO* → CO(g)", "values": "as above"}, {"step": "CO* → C* + O*", "rev-vdW-DF2": [-0.47, 0.68, 4.5, 5.7, 6.5], "r²SCAN+rVV10": [-0.29, 0.87, 2.5, 4.0, 5.1], "optB88-vdW": [-0.59, 0.61, 5.3, 6.3, 7.0], "RPBE": [-0.27, 1.0, 1.1, 2.9, 4.1], "bonds_at_the_saddle": "C–O 2.13 Å", "log10_prefactor": 11.7}], "CH3*": [{"step": "CH3* → CH2* + H*", "rev-vdW-DF2": [0.78, 1.94, -7.1, -3.8, -1.4], "r²SCAN+rVV10": [1.02, 2.0, -7.7, -4.3, -1.8], "optB88-vdW": [0.7, 2.04, -8.2, -4.7, -2.2], "RPBE": [0.83, 2.09, -8.7, -5.1, -2.5], "bonds_at_the_saddle": "C–H 1.45 Å", "log10_prefactor": 13.3}, {"step": "CH3* → CH3(g)", "values": "as above"}]}, "the_precursor_alone": {"about": "One dose and purge of the precursor on the clean face at 400 °C, in rev-vdW-DF2's simulation.", "gases_given_off_less_taken_up_per_nm2": {"CO(g)": 3.0, "dmbd(g)": 2.4, "H2(g)": 0.6, "CH2CCH2(g)": 0.079, "C2H2(g)": 0.02, "CH3(g)": 0.012}, "left_on_each_nm2": {"CH2C(CH2)C(CH2)CH2*": 0.45, "Ru(CO)*": 0.059, "CHCC*": 0.057}, "one_of_its_routes": "Ru(dmbd)(CO)3(g) → Ru(CO)2* + dmbd(g) + CO(g)", "steps": [{"step": "Ru(dmbd)(CO)3(g) → Ru(dmbd)(CO)3*", "values": "as above"}, {"step": "Ru(dmbd)(CO)3* → Ru(CO)3* + dmbd*", "values": "as above"}, {"step": "dmbd* → dmbd(g)", "values": "as above"}, {"step": "Ru(CO)3* → Ru(CO)2* + CO*", "values": "as above"}, {"step": "CO* → CO(g)", "values": "as above"}]}, "by_thermodynamics": {"about": "Each reactant's most favourable overall reaction by itself or with the film, whatever its rate, among the calculated solids and this network's gases, by rev-vdW-DF2's free energy at 300 °C.", "Ru(dmbd)(CO)3": {"reaction": "2 RuAl(s) + Ru(dmbd)(CO)3(g) → Al2O3(s) + 3 Ru(s) + 13/2 C(s) + 5/2 CH4(g)", "electronic energy, and free energy at 200, 300 and 400 °C with each gas at 1 bar, in eV": {"rev-vdW-DF2": [-11.06, -11.17, -11.17, -11.16], "r²SCAN+rVV10": [-11.71, -11.82, -11.82, -11.81], "optB88-vdW": [-11.53, -11.64, -11.64, -11.63], "RPBE": [-8.08, -8.19, -8.19, -8.18]}, "agreement": "The functionals agree on the sign at 300 °C, where they differ by up to 3.63 eV, or 34% of its mean size."}, "AlH(CH3)2": {"reaction": "2 RuAl(s) + AlH(CH3)2(g) → Ru2Al3(s) + 1/4 C(s) + 7/4 CH4(g)", "electronic energy, and free energy at 200, 300 and 400 °C with each gas at 1 bar, in eV": {"rev-vdW-DF2": [-2.38, -2.33, -2.35, -2.35], "r²SCAN+rVV10": [-2.65, -2.59, -2.61, -2.62], "optB88-vdW": [-2.22, -2.17, -2.18, -2.19], "RPBE": [-2.33, -2.28, -2.3, -2.3]}, "agreement": "The functionals agree on the sign at 300 °C, where they differ by up to 0.43 eV, or 18% of its mean size."}}, "decomposition_in_the_gas": {"method": "Single points in Gaussian bases in our DFT code, on PBE0-D3(BJ) structures, for the single steps that a search with the learned potential OrbMol-v2 found likeliest. Saddles have transition-state theory's rates, and bonds that break without one a ceiling, from rejoining at every collision. The rates are for 10 Pa of the vapour in 100 Pa of N2, and are forward ones alone, so less is lost where the products rejoin. Surfaces, chains and routes of several steps aren't counted, and can be far faster. Against 5 measured rates of silanes' and aluminium alkyls' eliminations at high pressure, the rates were off by a mean factor of 18.1 in ωB97M-V, 19.8 in PBE0-D3(BJ) and 86.0 in r²SCAN-D4. As free-energy barriers, in ωB97M-V, 8 differences between them of over 0.2 eV (0.68 on average) were 29% off, and 100% had the right sign. So ωB97M-V missed our pass mark (tenfold, with differences under 50% off and 85% right in sign). No transition metal's rate was checked, nor the slowing at low pressure. These rates aren't in the simulation.", "Ru(dmbd)(CO)3": {"fastest_at_400_°C": "Ru(dmbd)(CO)3 → Ru(dmbd)(CO)2 + CO", "log10 of a ceiling on the calculated channels' forward rate per second at 200, 300 and 400 °C": {"ωB97M-V": [0.7, 3.8, 5.8], "PBE0-D3(BJ)": [-1.4, 2.1, 4.5], "r²SCAN-D4": [-1.9, 1.7, 4.2], "ωB97M(2)": [-1.0, 2.4, 4.8], "CCSD(T)": [0.2, 3.4, 5.5]}}, "AlH(CH3)2": {"fastest_at_400_°C": "AlH(CH3)2 → AlH(CH3) + CH3", "log10 of a ceiling on the calculated channels' forward rate per second at 200, 300 and 400 °C": {"ωB97M-V": [-20.9, -14.0, -9.5], "PBE0-D3(BJ)": [-19.9, -12.5, -7.8], "r²SCAN-D4": [-18.8, -11.5, -6.9], "ωB97M(2)": [-21.1, -13.9, -9.3], "CCSD(T)": [-20.2, -13.2, -8.7]}, "notes_on_the_results": {"doubts": ["The splitting of Al2H2(CH3)4 or Al3H3(CH3)6 isn't counted as decomposition. In ωB97M-V, under 0.1% of the formula units in 10 Pa are single AlH(CH3)2 at 100 °C, and 99.9% at 400 °C. The total lacks their reactions with each other, and the oligomers' own channels."]}}}}, "simulated_growth": {"about": "Simulated every 25 °C. Growth is the metal's atoms a nm² in the last cycle, and counts from 0.15. It's unlimited, as in chemical vapour deposition, if it's over 30 or if a dose of the precursor by itself still deposits over a quarter as much after 200 to 1,900 s of it, on the shared steps, which lack any traps or routes that this cycle's add. That deposit may then still be changing, by tenfold or more. What one reactant deposits otherwise is named at about that share, and etching is a net loss of the metal. Such rates assume an endless supply of gas. Self-limited growth needn't be saturated, since the cycle may clear the residues that stop a reactant by itself. A window is where growth is self-limited, the metal's share of the deposit is within 9 at.% of the film's, the precursor doesn't go on depositing with its residues, and no foreign solid is named. One is named only if it's favoured at the end of every dose (in unlimited growth, of the precursor's), among the elements and the incomplete set of compounds, nearly all binary, that were calculated. The face also has to hold over one atom a nm² of each of its foreign elements, even if only in whole ligands, so a solid may be favoured within a window too. Of several, the one that gains most for each of its atoms is named, though another may be more stable. All four functionals put every checked deposition from a halide, a carbonyl or RuO4 too far uphill, by about half of its enthalpy's mean size, so a lack of growth, or etching, may be false even where they agree.", "doubt": "Any metal from the precursor by itself grows at this compound face's rates, though it would soon cover the face, so such growth may be false. The precursor's carbon has no sink in the model's main runs, so any that stays shuts the face, and limits the growth by assumption. A lack of deposition by the precursor alone, or a window's upper end, is therefore no sign that it's stable. In the other limit, if its carbon can also become graphite with no barrier, which may be too easy, the precursor alone first goes on depositing at 425 °C in rev-vdW-DF2. Only bare C atoms and chains become graphite, so any other fragments can jam the face, and delay that by over 100 K. No calculated solid limits how fast AlH3 can leave, so that volatility is assumed.", "rev-vdW-DF2": {"outcomes": {"50 to 175 °C": "no growth of RuAl, with solid C favoured", "200 °C": "no growth of RuAl, with solid Al2O3 favoured", "225 °C": "no growth of RuAl, with solid Al2O3 favoured; the co-reactant by itself, from the clean face, goes on depositing its own metal", "250 to 375 °C": "the cycles deposit an excess of the co-reactant's metal, with solid Al2O3 favoured; the co-reactant by itself, from the clean face, goes on depositing its own metal", "400 to 650 °C": "unlimited growth, off the film's composition, with solid C favoured; the co-reactant by itself, from the clean face, goes on depositing its own metal"}, "°C": [100, 150, 200, 250, 300, 350, 400], "Ru in a cycle": [0, 0, 0, 0, 0, 0.0087, 0.17], "Al in a cycle": [0, 0, 220, 1800], "Ru from the precursor alone, with no sink for its carbon": [0, 0, 0, 0, 0, 0, 0.056], "Ru from the precursor alone, if its residues can form solids, and its carbon graphite, with no barrier": [0, 0, 0, 0, 0, 0, 0.056], "atoms from AlH(CH3)2 alone, in one dose after a long exposure of the clean face": [0, 0, 0.12, 2.1, 27, 250, 2000], "still_changing_in_the_last_cycle": "200 °C", "C left in broken ligands by its first dose": [0.0071], "at_225_°C_where_the_cycles_give_no_growth": {"left_on_each_nm2": {"AlH2(CH3)*": 8.3, "Al*": 7.7, "Ru(CO)2*": 3.3, "H*": 0.69}}}, "r²SCAN+rVV10": {"outcomes": {"50 to 225 °C": "no growth of RuAl, with solid C favoured", "250 to 275 °C": "no growth of RuAl, with solid Al2O3 favoured; the co-reactant by itself, from the clean face, goes on depositing its own metal", "300 to 375 °C": "the cycles deposit an excess of the co-reactant's metal, with solid Al2O3 favoured; the co-reactant by itself, from the clean face, goes on depositing its own metal", "400 to 450 °C": "the cycles deposit an excess of the co-reactant's metal, with solid C favoured; the co-reactant by itself, from the clean face, goes on depositing its own metal", "475 to 650 °C": "unlimited growth, off the film's composition, with solid C favoured; the co-reactant by itself, from the clean face, goes on depositing its own metal"}, "°C": [100, 150, 200, 250, 300, 350, 400], "Ru in a cycle": [0, 0, 0, 0, 0, 0, 0.0051], "Al in a cycle": [0, 0, 0, 0.056, 20, 140], "Ru from the precursor alone, with no sink for its carbon": [0, 0, 0, 0, 0, 0, 0], "Ru from the precursor alone, if its residues can form solids, and its carbon graphite, with no barrier": [0, 0, 0, 0, 0, 0, 0], "atoms from AlH(CH3)2 alone, in one dose after a long exposure of the clean face": [0, 0, 0, 0.22, 2.2, 20, 140], "still_changing_in_the_last_cycle": "250 °C", "C left in broken ligands by its first dose": [0.0068, 0.019], "at_275_°C_where_the_cycles_give_no_growth": {"left_on_each_nm2": {"AlH2(CH3)*": 9.1, "Al*": 5.6}, "most_limiting_step": "Ru(dmbd)(CO)* → Ru(dmbd)* + CO*, in the dose and purge of AlH(CH3)2. Its barrier on the bare face is 2.10 eV. Made ten times faster both ways, it raises the growth a few cycles later from 1.6e-08 to 1.5e-07, the most of 66 tried that pile up no residue. Over the last 20 of 200 more cycles the mean growth is 1.7e-07 with that haste, and 1.9e-08 without."}}, "optB88-vdW": {"outcomes": {"50 to 175 °C": "no growth of RuAl, with solid C favoured", "200 to 250 °C": "no growth of RuAl, with solid Al2O3 favoured", "275 to 375 °C": "the cycles deposit an excess of the co-reactant's metal, with solid Al2O3 favoured; the co-reactant by itself, from the clean face, goes on depositing its own metal", "400 to 475 °C": "unlimited growth, off the film's composition, with solid Al2O3 favoured; the co-reactant by itself, from the clean face, goes on depositing its own metal", "500 to 650 °C": "unlimited growth, off the film's composition, with solid C favoured; the co-reactant by itself, from the clean face, goes on depositing its own metal"}, "°C": [100, 150, 200, 250, 300, 350, 400], "Ru in a cycle": [0, 0, 0, 0, 0, 0.011, 0.21], "Al in a cycle": [0, 0, 27, 200], "Ru from the precursor alone, with no sink for its carbon": [0, 0, 0, 0, 0, 0, 0.067], "Ru from the precursor alone, if its residues can form solids, and its carbon graphite, with no barrier": [0, 0, 0, 0, 0, 0, 0.067], "atoms from AlH(CH3)2 alone, in one dose after a long exposure of the clean face": [0, 0, 0.017, 3.6, 28, 200], "still_changing_in_the_last_cycle": "225 °C", "C left in broken ligands by its first dose": [0, 0, 0.015], "at_250_°C_where_the_cycles_give_no_growth": {"left_on_each_nm2": {"Al*": 8.8, "AlH2(CH3)*": 8.0, "Ru(CO)2*": 3.5, "H*": 0.94}, "most_limiting_step": "Ru(CO)2* → Ru(CO)* + CO*, in the dose and purge of AlH(CH3)2. Its barrier on the bare face is 1.98 eV. Made ten times faster both ways, it raises the growth a few cycles later from 2.8e-08 to 4.6e-08, the most of 1 tried that pile up no residue. Over the last 20 of 200 more cycles the mean growth is 5.3e-07 with that haste, and 7.6e-08 without."}}, "RPBE": {"°C": [100, 150, 200, 250, 300, 350, 400], "Ru in a cycle": [0, 0, 0, 0, 0, 0, 0], "Al in a cycle": [0, 0.024, 0.22, 6.5, 62, 430], "Ru from the precursor alone, with no sink for its carbon": [0, 0, 0, 0, 0, 0, 0], "Ru from the precursor alone, if its residues can form solids, and its carbon graphite, with no barrier": [0, 0, 0, 0, 0, 0, 0], "atoms from AlH(CH3)2 alone, in one dose after a long exposure of the clean face": [0, 0, 0.096, 1.3, 6.5, 62, 430], "still_changing_in_the_last_cycle": "175 °C", "C left in broken ligands by its first dose": [0, 0, 0, 0, 0, 0, 0], "at_225_°C_where_the_cycles_give_no_growth": {"left_on_each_nm2": {"Al*": 5.4, "H*": 1.3, "AlH3*": 0.92}}}, "rev-vdW-DF2, if every adsorbate crowds every other": {"50 to 225 °C": "no growth of RuAl, with solid C favoured", "250 to 275 °C": "no growth of RuAl, with solid Al2O3 favoured; the co-reactant by itself, from the clean face, goes on depositing its own metal", "300 °C": "the cycles deposit an excess of the co-reactant's metal, with solid Al2O3 favoured; the co-reactant by itself, from the clean face, goes on depositing its own metal", "325 to 400 °C": "the cycles deposit an excess of the co-reactant's metal, with solid C favoured; the co-reactant by itself, from the clean face, goes on depositing its own metal", "425 to 650 °C": "unlimited growth, off the film's composition, with solid C favoured; the co-reactant by itself, from the clean face, goes on depositing its own metal"}}, "one_simulated_cycle": {"about": "Cycle 69 of rev-vdW-DF2's simulation at 400 °C, on each nm². Only the largest amounts are given.", "doses": [{"dose": "Ru(dmbd)(CO)3", "gases_given_off_less_taken_up": {"CO(g)": 0.28, "Ru(dmbd)(CO)3(g)": -0.17, "dmbd(g)": 0.17}, "left_after_its_purge": {"Al*": 8.5, "Ru(CO)2*": 2.8, "Ru(CO)*": 1.3}, "change_in_solids": {"Al(s)": -0.22, "RuAl6(s)": 0.037}}, {"dose": "AlH(CH3)2", "gases_given_off_less_taken_up": {"AlH(CH3)2(g)": -14000, "Al(CH3)3(g)": 8200, "AlH2(CH3)(g)": 4800, "H2(g)": 2600, "[AlH(CH3)2]2(g)": -270, "CH3(g)": 100, "CH4(g)": 43}, "left_after_its_purge": {"Al*": 8.6, "Ru(CO)2*": 2.6, "Ru(CO)*": 1.3}, "change_in_solids": {"Al(s)": 1800, "RuAl6(s)": 0.062}}]}, "simulated_window_up_to_400_°C": {"rev-vdW-DF2": "none", "r²SCAN+rVV10": "none", "optB88-vdW": "none", "RPBE": "none", "agreement": "No functional has one.", "rev-vdW-DF2, if every adsorbate crowds every other": "none"}}